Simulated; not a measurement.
{"formula": "NdPdBi", "space_group": "F-43m", "property": "lattice thermal conductivity", "of": {"temperature_K": 300}, "method": {"name": "the phonons' Boltzmann equation with three-phonon, four-phonon and isotope scattering, and wave-like tunnelling between branches, on forces from r²SCAN+rVV10", "program": "Our DFT code, phono3py 4.13 and FourPhonon 1.3, with our own scripts for the force constants", "known_error": "In our test of r²SCAN near 300 K on 44 crystals that are bonded in three dimensions, it lay typically 13% above single crystals' measured values and 50% above polycrystals', and one in ten was off by a factor of 2."}, "notes": ["The crystal is taken as perfectly ordered, and any mixing of its elements on one kind of site, as in a solid solution, would usually lower the conductivity, and greatly if their masses differ widely.", "The conductivity is a mean over directions, for the perfect lattice as it is at 0 K, whether or not that survives to this temperature.", "The force constants were fitted to the forces in 78 randomly displaced supercells, without the long-range forces of Born charges, for which the crystal's gap in r²SCAN+rVV10 is too narrow.", "The strongest bonds set the cubic forces' share, which says little of a loosely held atom.", "The carriers' medians are weighted by the heat that each mode carries, and that of the free path needn't be the product of the other two. These medians follow whichever modes still carry the heat, so more scattering can raise them.", "Branches are counted from the lowest at each wavevector.", "The phonons' mesh has 4,913 wavevectors, and a listed mode's share of the heat is that of all its equivalent wavevectors together. The modes nearest Γ also stand for the longer waves that the mesh misses, so their shares, and those of the lowest frequencies, depend on the mesh.", "Tunnelling between branches is in the conductivity, and is left out of the shares of the heat and of the medians.", "The grains' walls are taken to scatter every phonon.", "The 4f levels of Nd, which scatter phonons and hold heat in a real crystal, are left out.", "Wavevectors q are in the reciprocal axes of the conventional cell.", "The vibrations are calculated without spin–orbit coupling, which can shift them with such heavy atoms.", "Our tests of these vibrations against measurement had no crystal with a partly filled 4f shell in the core.", "The remaining notes are on the crystal's structure and ground state.", "Nd is calculated as trivalent, with its 4f electrons held in the core, so their moment and levels are left out. Its PAW file is pslibrary's, regenerated with an added f projector that was set by agreement with VASP.", "The ground state leaves out spin–orbit coupling, which may narrow or close its gap.", "Without spin–orbit coupling, the gap in r²SCAN+rVV10 of a compound of Pb, Bi or Po can be far wider than the real one, as it is in PbTe and Bi₂Te₃."], "caution": "The crystal's structure or ground state is in some doubt; see the notes after the results.", "structure": {"cell": {"a": 6.785}, "sites": [["Nd", "4a", 0, 0, 0], ["Pd", "4c", 0.25, 0.25, 0.25], ["Bi", "4b", 0.5, 0.5, 0.5]], "relaxed_in": "r²SCAN+rVV10", "starting_structure": "a calculated one from the Materials Project"}, "values": {"conductivity_W_per_m_K": 5.2, "isotopically_pure_conductivity_W_per_m_K": 5.3, "conductivity_in_100_nm_grains_W_per_m_K": 3.5, "frequency_below_which_heat_is_carried_in_100_nm_grains_cm-1": {"50%": 63, "90%": 106}, "percent_of_heat_by_the_lowest_three_branches_in_100_nm_grains": 80, "lattice_thermal_diffusivity_mm2_per_s": 3.4, "isochoric_heat_capacity_MJ_per_m3_K": 1.55, "heat_carriers": {"median_free_path_nm": 29, "median_speed_km_per_s": 1.9, "median_lifetime_ps": 13, "percent_of_heat_capacity_that_carries_half_the_heat": 2.5}, "frequency_below_which_heat_is_carried_cm-1": {"50%": 53, "90%": 98}, "percent_of_heat_by_frequency_cm-1": {"0 to 20": 19, "20 to 40": 20, "40 to 60": 18, "60 to 80": 20, "80 to 100": 14, "100 to 120": 8, "over 120": 2}, "percent_of_heat_by_branch": {"1": 22, "2": 27, "3": 37, "4": 5, "5": 4, "6": 5, "7 to 9": 1}, "modes_that_carry_the_most_heat": [{"branch": 3, "at": "q = (1/17, 1/17, 1/17)", "equivalent_wavevectors": 8, "frequency_cm-1": 19, "speed_km_per_s": 3.7, "lifetime_ps": 120, "percent_of_heat": 4.8}, {"branch": 3, "at": "q = (2/17, 0, 0)", "equivalent_wavevectors": 6, "frequency_cm-1": 22, "speed_km_per_s": 3.8, "lifetime_ps": 130, "percent_of_heat": 3.8}, {"branch": 1, "at": "q = (1/17, 1/17, 1/17)", "equivalent_wavevectors": 8, "frequency_cm-1": 10, "speed_km_per_s": 2.0, "lifetime_ps": 260, "percent_of_heat": 3.2}, {"branch": 2, "at": "q = (1/17, 1/17, 1/17)", "equivalent_wavevectors": 8, "frequency_cm-1": 10, "speed_km_per_s": 2.0, "lifetime_ps": 260, "percent_of_heat": 3.2}, {"branch": 3, "at": "q = (3/17, 1/17, 1/17)", "equivalent_wavevectors": 24, "frequency_cm-1": 36, "speed_km_per_s": 3.6, "lifetime_ps": 32, "percent_of_heat": 2.7}, {"branch": 3, "at": "q = (2/17, 2/17, 0)", "equivalent_wavevectors": 12, "frequency_cm-1": 30, "speed_km_per_s": 3.6, "lifetime_ps": 40, "percent_of_heat": 1.8}, {"branch": 2, "at": "q = (2/17, 2/17, 0)", "equivalent_wavevectors": 12, "frequency_cm-1": 17, "speed_km_per_s": 2.1, "lifetime_ps": 110, "percent_of_heat": 1.7}, {"branch": 3, "at": "q = (5/17, 3/17, 1/17)", "equivalent_wavevectors": 48, "frequency_cm-1": 61, "speed_km_per_s": 3.2, "lifetime_ps": 14, "percent_of_heat": 1.6}], "heat_capacity_weighted_anharmonic_linewidth_percent_of_frequency": 0.88, "cubic_forces_at_classical_thermal_displacements_percent_of_harmonic": 16, "four_phonon_percent_of_heat_carrying_phonons_scattering": 9, "tunnelling_percent_of_conductivity": 1}, "ground_state": {"method": "r²SCAN+rVV10", "program": "our DFT code", "energy_above_hull_meV_per_atom": 0, "magnetic_order_without_4f_moments": "none"}, "notes_on_the_results": {"notes": ["The conductivity would be 12% higher without four-phonon scattering, and unchanged in the relaxation-time approximation.", "Our own correction for the longest sound waves, which phono3py's mesh samples poorly, gives 9% of the conductivity.", "By the fitted force constants, the lowest optical mode at Γ is 117 cm⁻¹, with 52% of its kinetic energy on Bi, 35% on Pd and 13% on Nd; and the lowest mode of the waves that double the cell, at L, is 66 cm⁻¹, moving the atoms mostly across the wavevector, with 41% of its kinetic energy on Pd, 35% on Bi and 24% on Nd. A mode can be low because its atoms are heavy, so these shares needn't show which atom is held most loosely.", "A separate calculation of its harmonic spectrum, by frozen waves, found no imaginary mode at its own wavevectors.", "The remaining notes are on the crystal's structure and ground state.", "Learned potentials relaxed some other structures of this formula and put them higher, and DFT didn't calculate them, so one may still be lower.", "A further run in VASP shows that spin–orbit coupling may open, close or invert a gap in the ground state."]}, "run_times": {"this_property": ["Drawing of randomly displaced supercells: 1 s on 4 vCPUs (Intel Xeon).", "Our DFT code, r²SCAN+rVV10 single point, 82 runs: from 12 s (18 atoms, 30 k-points) to 70 s (30 atoms, 80 k-points) on 16 vCPUs (AMD EPYC), summing to 36 min.", "phono3py and FourPhonon, phonon Boltzmann transport with three-phonon scattering and randomly sampled four-phonon processes, after a fit of force constants to given forces (3 atoms, 4,913 three-phonon q-points): 94 s on 16 vCPUs (AMD EPYC).", "Together these used 10 vCPU-hours."]}}